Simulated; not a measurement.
{"material": "amorphous SiO₂/largely crystalline HfO₂ with an oxide layer of 75% Sc and 25% V", "family": "dipole layers between amorphous silica and largely crystalline hafnia", "design": {"dopant": "V", "codopant": "Sc", "share": 75}, "added_cations_1e14_per_cm2": {"Sc": 5.44, "V": 1.81}, "method": "Learned potentials made this structure. NEP89 quenched the two films, and PET-MAD relaxed them, and then, with every mass set to 25 u, melted the middle of the stack at 5000 K, held it at 3200 K for 4.5 ps, cooled it to 1400 K in 9 ps and then to 100 K, and relaxed it. r²SCAN at 500 eV (PAW, Γ point, dipole correction) then relaxed it for up to 12 steps, towards 0.12 eV/Å. Atoms tagged 0 stayed where the potentials put them, and those tagged 2 moved as one body. The undoped stacks' and crystalline oxides' values were calculated beforehand in the DFT code, with the same PAW files. A threshold shift is the vacuum step of a blank, which is the same stack with a layer of HfO₂, less this stack's.", "check_against_measurements": "This method missed its check: for six elements, differences between mean shifts were 0.32 V off, where 0.25 was allowed and predicting no change gives 0.44. That supports a large change's direction, and not its size. The other quantities are unchecked. Measured with Sc alone, in other stacks: −0.05 V for a whole film of its oxide, with fixed charge taken out (Adachi et al., ECS Transactions 11(4), 157, 2007). No measured shift was compared for V.", "limits": "There is no silicon channel, gate metal or fixed charge, and the layer was put at the interface by hand. The potentials have no explicit long-range electrostatics. PET-MAD's energies favour large dipoles more than r²SCAN's do, so it probably exaggerates differences between layers. The slab's free faces can set its gap. The melt's height is fixed by an assumed volume for each oxide, which the added thickness mostly repeats.", "note": "This is one small glass. Its step scatters from glass to glass by 0.6 to 1.2 V, depending on the layer, so only the mean of many is a prediction. A state's shares are as the DFT code divides it among the atoms, and another division would give other shares.", "zero_of_the_shifts": "The blank only adds HfO₂ to HfO₂, which should shift nothing, yet its vacuum step lies 0.26 ± 0.05 V from that of the stack with no layer, for an unknown cause. So the zero of these shifts is unsure by about that much, and those from the blank were mostly more negative than the measured ones. This layer's mean shift is negative from the blank and positive from the stack with no layer, so the calculation doesn't show which way it moves a threshold.", "threshold_shift_of_all_cells_V": {"mean": -0.195, "standard_error": 0.083, "cells": 126, "mean_from_the_stack_with_no_layer": 0.074}, "r2SCAN": {"vacuum_step_hafnia_less_silica_eV": -0.41, "slab_gap_eV": 2.236, "highest_filled_state_shares": {"O": 0.96, "Si": 0.0, "Hf": 0.04, "Sc": 0.0, "V": 0.0}, "lowest_empty_state_shares": {"O": 0.27, "Si": 0.01, "Hf": 0.0, "Sc": 0.02, "V": 0.71}, "threshold_shift_V": -1.115, "largest_force_left_eV_per_angstrom": 0.093, "dopants": {"Sc": {"effective_coordination_number": 4.98, "oxygen_bond_angstrom": 2.083, "share_of_its_oxygens_on_Si": 0.36, "share_of_its_oxygens_on_Hf": 0.61}, "V": {"effective_coordination_number": 3.53, "oxygen_bond_angstrom": 1.697, "share_of_its_oxygens_on_Si": 0.25, "share_of_its_oxygens_on_Hf": 0.25}}, "Si_O_Si_bridges": 42, "oxygens_on_one_Si": 12, "O_O_bonds": 0}, "structure_from_the_learned_potentials": {"cell_angstrom": [10.5, 10.5, 29.0], "elements": "O Si Si O O O Si O O O O Si O Si Si O Si Si O O O Si Si O O O O O O O O O Si O O O Si Si O O O Si O O O O Si O Si O Si O O O O Si O O Si Si O O Si Si O O Si O Si O O O Hf O O Hf O O Hf O O O Hf Hf Hf O O Hf O O Hf O O Hf O O O Hf O O O O O O Hf Hf O O O O O O O O O O O Hf Hf O O O O O O Hf Hf O O Hf O O Hf Hf Hf O O O O Hf O Hf Hf Hf O O O O Sc O Sc Sc Sc O Sc O Sc O O O V O O O O V", "tags": "1101111001111010111110111011011110010100000000110000011001111100100100001221221122211221221112221111111221112112122212211121221222112222211112211111111111111111111111", "positions_angstrom": [[1.552, 2.479, 9.485], [1.024, 7.503, 9.133], [0.545, 3.571, 8.825], [2.124, 0.52, 11.259], [10.234, 4.227, 10.089], [9.186, 3.98, 12.73], [4.472, 2.538, 12.607], [4.433, 6.752, 5.238], [5.133, 9.379, 5.734], [9.665, 10.122, 10.678], [4.873, 5.53, 9.474], [10.456, 4.162, 11.71], [10.316, 10.06, 13.189], [8.955, 9.348, 6.875], [5.804, 0.161, 9.446], [5.259, 4.156, 5.294], [0.578, 7.192, 12.046], [9.343, 9.4, 12.097], [3.25, 9.186, 13.857], [5.715, 3.517, 12.262], [9.231, 1.665, 14.247], [8.358, 6.497, 8.129], [2.391, 7.976, 14.527], [9.895, 10.449, 15.817], [3.374, 2.777, 11.439], [4.256, 7.725, 7.676], [5.386, 8.611, 12.799], [0.626, 5.587, 12.047], [6.817, 6.023, 8.052], [4.067, 3.156, 14.08], [9.58, 7.803, 12.095], [6.856, 7.377, 10.936], [7.2, 2.486, 10.489], [9.848, 2.943, 7.851], [9.446, 10.3, 8.089], [4.97, 9.646, 10.424], [4.066, 5.213, 5.672], [1.964, 2.097, 11.025], [5.896, 3.523, 7.705], [5.955, 1.586, 5.779], [10.474, 4.151, 5.562], [6.244, 3.152, 6.159], [1.408, 8.662, 7.912], [2.59, 8.597, 5.671], [10.284, 9.016, 5.949], [8.441, 7.936, 7.449], [8.347, 2.709, 13.317], [7.78, 2.046, 11.957], [6.064, 0.06, 6.393], [7.864, 3.404, 5.972], [1.165, 8.214, 6.379], [2.559, 4.74, 5.225], [1.379, 4.453, 7.728], [8.347, 1.737, 9.567], [5.844, 1.626, 10.128], [1.242, 4.994, 6.176], [0.971, 6.608, 6.208], [2.371, 6.526, 9.063], [10.488, 0.574, 14.421], [8.756, 0.187, 9.485], [7.271, 9.91, 9.643], [7.061, 4.017, 9.919], [9.262, 3.897, 6.636], [3.867, 6.323, 8.465], [1.248, 7.93, 10.732], [5.434, 0.229, 7.892], [4.122, 8.143, 6.078], [9.96, 6.909, 9.064], [6.134, 4.733, 8.766], [9.126, 5.378, 7.278], [7.634, 10.082, 6.236], [3.843, 5.244, 7.271], [0.933, 4.947, 17.056], [5.509, 7.812, 21.959], [5.508, 0.035, 21.765], [6.486, 8.792, 17.577], [9.009, 7.811, 21.957], [7.261, 5.325, 23.72], [4.273, 6.32, 16.544], [7.839, 4.157, 19.238], [9.011, 0.035, 21.766], [0.258, 2.885, 23.77], [9.009, 4.032, 23.347], [8.831, 10.019, 19.668], [5.657, 0.82, 19.429], [3.758, 5.326, 23.72], [9.007, 2.561, 21.957], [3.247, 9.796, 16.962], [3.758, 8.134, 23.772], [7.258, 2.884, 23.775], [9.047, 5.87, 19.178], [0.248, 9.321, 19.195], [8.575, 2.962, 16.991], [9.01, 9.282, 23.349], [0.259, 8.134, 23.772], [0.26, 0.076, 23.722], [6.882, 10.094, 15.926], [1.858, 7.235, 19.29], [2.65, 6.101, 17.731], [7.754, 9.611, 12.378], [6.305, 1.894, 17.721], [7.344, 6.62, 20.102], [0.143, 1.366, 20.058], [0.258, 5.326, 23.72], [2.01, 4.032, 23.347], [8.195, 1.15, 16.282], [3.674, 6.657, 20.136], [2.242, 3.678, 16.468], [7.259, 0.074, 23.722], [3.722, 1.142, 20.068], [4.796, 8.367, 16.071], [9.011, 5.285, 21.763], [1.4, 1.25, 14.528], [2.01, 0.034, 21.765], [5.51, 5.286, 21.764], [5.51, 2.561, 21.96], [8.919, 0.694, 18.078], [5.51, 4.032, 23.347], [7.258, 6.697, 22.246], [6.821, 9.582, 19.459], [9.125, 7.698, 15.543], [0.161, 6.645, 20.199], [2.01, 2.56, 21.957], [7.53, 1.397, 20.15], [3.759, 2.885, 23.773], [3.759, 1.445, 22.248], [6.741, 3.851, 17.498], [7.26, 8.134, 23.774], [2.008, 5.286, 21.764], [2.009, 9.282, 23.348], [1.295, 7.633, 13.408], [10.39, 4.271, 18.62], [0.258, 6.696, 22.246], [5.51, 9.282, 23.349], [0.258, 1.446, 22.247], [2.009, 7.812, 21.956], [3.759, 0.076, 23.723], [5.468, 4.8, 16.036], [0.246, 6.834, 17.778], [1.812, 0.29, 19.55], [4.943, 10.036, 18.06], [7.258, 1.446, 22.248], [3.758, 6.697, 22.246], [5.479, 5.882, 19.734], [5.585, 7.021, 18.013], [5.173, 4.338, 18.666], [4.692, 0.897, 12.843], [8.079, 5.723, 17.206], [5.216, 9.87, 14.587], [10.193, 5.156, 15.48], [2.861, 2.19, 15.428], [3.546, 9.962, 11.998], [10.21, 8.674, 17.043], [3.203, 6.612, 14.886], [9.161, 2.605, 19.056], [8.497, 8.482, 18.096], [5.931, 4.386, 14.062], [2.681, 8.975, 18.831], [7.227, 2.938, 14.482], [2.11, 0.775, 17.632], [8.717, 6.078, 15.582], [0.848, 2.835, 11.981], [1.8, 8.602, 15.952], [7.511, 5.741, 14.448], [4.099, 0.58, 15.677], [6.427, 8.799, 11.484]]}, "structure_after_r2SCAN": {"cell_angstrom": [10.5, 10.5, 29.0], "elements": "O Si Si O O O Si O O O O Si O Si Si O Si Si O O O Si Si O O O O O O O O O Si O O O Si Si O O O Si O O O O Si O Si O Si O O O O Si O O Si Si O O Si Si O O Si O Si O O O Hf O O Hf O O Hf O O O Hf Hf Hf O O Hf O O Hf O O Hf O O O Hf O O O O O O Hf Hf O O O O O O O O O O O Hf Hf O O O O O O Hf Hf O O Hf O O Hf Hf Hf O O O O Hf O Hf Hf Hf O O O O Sc O Sc Sc Sc O Sc O Sc O O O V O O O O V", "tags": "1101111001111010111110111011011110010100000000110000011001111100100100001221221122211221221112221111111221112112122212211121221222112222211112211111111111111111111111", "positions_angstrom": [[1.51, 2.501, 9.527], [1.008, 7.519, 9.115], [0.545, 3.571, 8.825], [2.024, 0.718, 11.382], [10.255, 4.368, 10.009], [9.047, 4.344, 12.507], [4.414, 2.86, 12.61], [4.433, 6.752, 5.238], [5.133, 9.379, 5.734], [9.676, 10.272, 10.716], [4.871, 5.524, 9.471], [10.418, 4.426, 11.629], [10.198, 10.438, 13.264], [8.955, 9.348, 6.875], [5.825, 0.216, 9.44], [5.259, 4.156, 5.294], [0.571, 7.441, 12.011], [9.314, 9.655, 12.179], [3.208, 9.616, 13.824], [5.634, 3.826, 12.157], [9.205, 2.2, 14.156], [8.358, 6.497, 8.129], [2.316, 8.434, 14.49], [9.782, 11.111, 15.82], [3.289, 3.0, 11.442], [4.256, 7.725, 7.676], [5.346, 8.881, 12.88], [0.608, 5.833, 11.985], [6.817, 6.023, 8.052], [4.015, 3.544, 14.039], [9.586, 8.063, 12.168], [6.755, 7.475, 11.101], [7.226, 2.547, 10.432], [9.848, 2.943, 7.851], [9.446, 10.3, 8.089], [4.96, 9.771, 10.444], [4.066, 5.213, 5.672], [1.885, 2.281, 11.106], [5.896, 3.523, 7.705], [5.955, 1.586, 5.779], [10.474, 4.151, 5.562], [6.244, 3.152, 6.159], [1.408, 8.662, 7.912], [2.59, 8.597, 5.671], [10.284, 9.016, 5.949], [8.441, 7.936, 7.449], [8.248, 3.117, 13.202], [7.718, 2.248, 11.947], [6.064, 0.06, 6.393], [7.864, 3.404, 5.972], [1.165, 8.214, 6.379], [2.559, 4.74, 5.225], [1.379, 4.453, 7.728], [8.377, 1.784, 9.552], [5.871, 1.706, 10.068], [1.242, 4.994, 6.176], [0.971, 6.608, 6.208], [2.367, 6.539, 9.071], [10.417, 1.075, 14.388], [8.771, 0.228, 9.484], [7.287, 9.967, 9.638], [7.117, 4.073, 9.88], [9.262, 3.897, 6.636], [3.867, 6.323, 8.465], [1.203, 8.083, 10.647], [5.434, 0.229, 7.892], [4.122, 8.143, 6.078], [9.94, 6.929, 9.059], [6.134, 4.733, 8.766], [9.126, 5.378, 7.278], [7.634, 10.082, 6.236], [3.843, 5.244, 7.271], [0.751, 5.614, 16.912], [5.403, 8.781, 21.724], [5.402, 1.004, 21.53], [6.401, 9.481, 17.513], [8.902, 8.78, 21.722], [7.154, 6.294, 23.485], [4.222, 6.784, 16.566], [7.4, 5.131, 19.008], [8.905, 1.004, 21.531], [0.152, 3.853, 23.535], [8.903, 5.001, 23.112], [8.776, 10.832, 19.52], [5.517, 1.601, 19.228], [3.652, 6.295, 23.485], [8.901, 3.53, 21.722], [3.169, 10.332, 16.834], [3.652, 9.103, 23.537], [7.152, 3.853, 23.541], [8.902, 6.876, 18.89], [0.08, 10.277, 18.851], [8.437, 3.723, 16.861], [8.904, 10.25, 23.114], [0.153, 9.102, 23.537], [0.154, 1.045, 23.488], [6.82, 10.728, 15.879], [1.859, 7.834, 19.173], [2.474, 6.684, 17.633], [7.713, 9.83, 12.386], [6.128, 2.646, 17.475], [7.222, 7.537, 19.915], [0.04, 2.26, 19.818], [0.152, 6.295, 23.485], [1.903, 5.0, 23.112], [8.055, 1.881, 16.146], [3.716, 7.424, 19.915], [2.0, 4.274, 16.355], [7.152, 1.043, 23.488], [3.603, 2.026, 19.82], [4.678, 8.973, 16.031], [8.904, 6.254, 21.528], [1.351, 1.71, 14.461], [1.904, 1.003, 21.53], [5.403, 6.255, 21.529], [5.403, 3.53, 21.725], [8.7, 1.517, 17.964], [5.403, 5.001, 23.112], [7.152, 7.666, 22.012], [6.794, 10.426, 19.292], [8.99, 8.394, 15.301], [0.018, 7.607, 19.97], [1.903, 3.529, 21.723], [7.332, 2.368, 19.941], [3.653, 3.854, 23.538], [3.652, 2.414, 22.013], [6.588, 4.595, 17.194], [7.153, 9.102, 23.539], [1.902, 6.254, 21.529], [1.903, 10.25, 23.113], [1.348, 7.975, 13.293], [10.095, 5.123, 18.504], [0.152, 7.665, 22.011], [5.404, 10.251, 23.114], [0.151, 2.414, 22.012], [1.902, 8.781, 21.721], [3.653, 1.044, 23.489], [5.433, 5.457, 15.685], [0.127, 7.526, 17.575], [1.681, 1.115, 19.301], [4.808, 10.672, 18.006], [7.152, 2.415, 22.014], [3.652, 7.666, 22.011], [5.526, 6.488, 19.506], [5.558, 7.694, 17.866], [4.851, 5.249, 18.127], [4.702, 1.226, 12.801], [7.939, 6.454, 16.882], [5.177, 10.372, 14.541], [10.104, 5.846, 15.266], [2.729, 2.7, 15.473], [3.551, 10.251, 11.988], [10.107, 9.322, 16.875], [3.087, 7.096, 14.952], [8.905, 3.461, 18.944], [8.427, 9.018, 18.046], [5.881, 4.922, 13.805], [2.469, 9.657, 18.708], [7.155, 3.422, 14.373], [2.129, 1.48, 17.388], [8.618, 6.758, 15.287], [0.756, 3.084, 11.985], [1.65, 9.181, 15.816], [7.467, 6.295, 14.124], [4.023, 1.089, 15.548], [6.386, 8.946, 11.567]]}, "run_times": ["melt and quench of 2 cells with the learned potential PET-MAD, 64 runs (166 atoms): 2,687 to 6,491 s each on 4 vCPUs (AMD EPYC, Intel Xeon).", "r²SCAN relaxation, 128 runs (166 atoms): 112 to 1,077 s each on 16 vCPUs (AMD EPYC, Intel Xeon).", "HSE06 single point, 4 runs (166 atoms): 555 to 1,062 s each on 16 vCPUs (AMD EPYC, Intel Xeon)."]}